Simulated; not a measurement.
{"formula": "Rh2O3", "space_group": "Pbcn", "property": "point defect", "of": {"defect": "Cl on O's site", "site": ["O", "8d", 0.1512, 0.1062, 0.3872]}, "method": {"name": "r²SCAN supercell at one k-point, searched from several starting structures in PBEsol, relaxed in VASP, given its energies by single points in our DFT code, corrected for its size, and set against HSE06's band edges", "program": "VASP 6.6.1 for the supercells' structures, with our DFT code for their energies, our DFT code for the band edges and the permittivity, and pydefect 0.10.1 for the correction", "known_error": "Twenty donors' levels were 0.15 eV from measured ones on average, but the seven deeper than 0.1 eV were 0.4 off and the worst 1.4; formation energies were 0.5 eV off for Schottky and Frenkel pairs, nearly all in halides, and a like calculation of neutral oxygen vacancies was 0.8 eV off. All those tests but the oxygen vacancies' had VASP's energies for the supercells, and not our DFT code's. The cells weren't relaxed again in our DFT code, which would usually change the energies only slightly."}, "notes": ["Charges from +1 to −1 were calculated, in a supercell of 80 atoms whose images lie 10.4 Å apart. There, at one mean-value k-point, away from Γ, VASP relaxed eleven defect structures with PBEsol, and then, with r²SCAN, the best at each charge that the defect held. A relaxation stops, often at its first step in the second functional, once it is predicted to gain under 4 meV more in the first or 8 meV in the second, and that gain is counted. One that runs out of steps may have up to 50 meV left. The size correction (after Kumagai and Oba) uses a static permittivity of 15.7 to 18.1 by axis. Of two sites it is on the one that is lowest at a charge of +1, by 0.37 eV in PBEsol. Its other charges were started only there, and on another site its levels may differ.", "Cl₂ and O₂ are taken as no richer than at 1000 K and 1 bar, and all else is at 0 K.", "Only the nearest neighbours are listed, so longer bonds may be left out. In such a compound of Rh, HSE06's gap may be too wide as well as too narrow, and the levels' depths err with it. The edges' error also passes into the formation energies of charged states, and of those with a shallow or localised carrier.", "The remaining notes are on the crystal's structure and ground state.", "The measured crystal that matches it was made under high pressure, and may be only metastable at normal pressure."], "caution": "Some of these results are doubtful; see the notes after them.", "values": {"host_band_gap_eV": 2.54, "stable_charges": [1, 0], "further_charges_may_be_stable": true, "transition_levels": [{"charges": "+1/0", "above_valence_band_eV": 2.48, "below_conduction_band_eV": 0.06, "kind": "shallow donor"}], "formation_energy_with_fermi_level_at_valence_band_top_eV": {"+1": 1.04, "0": 3.52}, "formation_energy_with_fermi_level_in_mid_gap_eV": 2.31, "growth_for_these_energies": {"favours_the_defect": "most", "chemical_potentials_from_elements_at_0_K_eV": {"Cl": -1.2, "O": -1.49}, "in_equilibrium_with": ["Cl₂ gas at 1000 K and 1 bar", "elemental Rh"]}}, "structure": {"cell": {"a": 7.265, "b": 5.183, "c": 5.389}, "sites": [["Rh", "8d", 0.1063, 0.2497, 0.0308], ["O", "4c", 0, 0.5511, 0.25], ["O", "8d", 0.1512, 0.1062, 0.3872]], "relaxed_in": "r²SCAN", "starting_structure": "a measured one from the Crystallography Open Database"}, "ground_state": {"method": "r²SCAN", "program": "our DFT code", "energy_above_hull_meV_per_atom": 0, "magnetic_order": "none"}, "notes_on_the_results": {"notes": ["Aligned by the mean electrostatic potential, HSE06's valence-band top lies 1.01 eV below r²SCAN's, and its conduction-band bottom 0.59 eV above r²SCAN's, whose gap is 0.94 eV with the supercell's settings. Unless it is said below, a deep level stays put while those edges move, so its depth changes by that edge's shift.", "The formation energies and levels are from single points in our DFT code with r²SCAN, at the same k-point, on the structures that VASP relaxed: the perfect cell's and the defect's at a charge of +1. The elements' energies are our DFT code's too, as the chemical potentials are. The structures, the spins, the orbitals that decide which states count and the band masses are VASP's. So are r²SCAN's own gap and band edges above.", "The level (+1/0) is shallow: no deeper state of its electron was found by a search that began in PBEsol, and a hydrogen-like model with a calculated band mass of 1.3 free-electron masses binds it by roughly 0.062 eV.", "At a charge of +1, it has 4 Rh at 2.17 to 2.24 Å and 1 O at 2.63 Å, where O had 4 Rh at 2.03 to 2.09 Å and 1 O at 2.66 Å.", "This method can miss carriers that trap themselves on low-spin Co in its oxides, so it may miss one on Rh here, and a shallow level may in truth be deep. At a charge of −1 the extra electrons spread widely from each of the search's usual starting structures that settled in PBEsol, whose conduction band lies too low. So four distorted starting structures were relaxed again at a k-point where that band lies 0.16 eV higher. None gave a settled structure with those electrons localised in the gap. A DX centre isn't ruled out.", "The remaining notes are on the crystal's structure and ground state.", "In our tests on compounds of Rh, Ir, Pd, Pt or Au with oxygen or a halogen, so narrow a gap in r²SCAN was typically 45 to 65% narrower than HSE06's, which may itself be too wide."]}, "run_times": {"this_property": ["Our DFT code, r²SCAN single point (20 atoms, 54 k-points): 7 s on 4 vCPUs (AMD EPYC).", "Our DFT code, HSE06 single point with band energies (20 atoms, 90 k-points, bands at 4 k-points): 3.0 min on 16 vCPUs (AMD EPYC).", "Our DFT code, r²SCAN single point with band energies (20 atoms, 96 k-points, bands at 4 k-points): 13 s on 4 vCPUs (AMD EPYC).", "Our DFT code, r²SCAN DFPT Γ-point phonons, permittivity and Born charges with their ground state (20 atoms, 120 k-points, further k-points of its own for the field's response): 73 s on 16 vCPUs (AMD EPYC).", "pydefect, finite-size charge corrections, 10 runs: 2 s each on 4 vCPUs (AMD EPYC), summing to 20 s.", "Our DFT code, r²SCAN single point, 2 runs (80 atoms, 1 k-point): 20 s (charged cell) and 45 s on 4 vCPUs (Intel Xeon).", "Its runs, timed or not, include those on the perfect crystal, and any on an element, but not those behind its hull of competing phases."]}}